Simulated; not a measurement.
{"formula": "CaAl12Si4O27", "space_group": "P-3", "property": "surface energy and band edges", "of": {"face": "(1 0 -1 0)", "terminations": ["CaO, with AlO at 0.30 Å beneath it as cut", "AlO, with Al at 0.24 Å beneath it as cut"]}, "method": {"name": "r²SCAN on a slab", "program": "dft"}, "notes": ["The cut breaks 20.9 Al–O (1.84 to 2.12 Å) and 9.6 Ca–O (2.56 to 2.91 Å) bonds per nm², for the two new faces together.", "The slab's two sides differ, so its energy and stress are their means, and any pair of numbers is in the order of the terminations.", "The slab is bare and stoichiometric. A learned potential (PET-OMat) chose its cut.", "The remaining notes are on the crystal's structure and ground state.", "The measured crystal that matches it was made under high pressure, and may be only metastable at normal pressure.", "The gap in r²SCAN is typically 20 to 30% too narrow, by our tests."], "caution": "Some of these results are doubtful; see the notes after them.", "structure": {"cell": {"a": 7.232, "c": 8.61}, "sites": [["Ca", "1a", 0, 0, 0], ["Al", "6g", 0.0501, 0.2568, 0.3535], ["Al", "6g", 0.0859, 0.4532, 0.8652], ["Si", "2d", "1/3", "2/3", 0.1413], ["Si", "2d", "1/3", "2/3", 0.5535], ["O", "1b", 0, 0, 0.5], ["O", "2d", "1/3", "2/3", 0.7507], ["O", "6g", 0.045, 0.2252, 0.7587], ["O", "6g", 0.1039, 0.4918, 0.2383], ["O", "6g", 0.1551, 0.6984, 0.0008], ["O", "6g", 0.1648, 0.744, 0.5079]], "relaxed_in": "r²SCAN", "starting_structure": "a measured one from the Crystallography Open Database", "slab": {"atoms": 132, "thickness_A": 18.8, "surface_cell": {"a": 7.23, "b": 8.61, "gamma": 90.0}}}, "values": {"mean_surface_energy_J_per_m2": null, "ionisation_energy_eV": null, "electron_affinity_eV": null}, "ground_state": {"method": "r²SCAN", "program": "dft", "energy_above_hull_meV_per_atom": 27, "magnetic_order": "none"}, "notes_on_the_results": {"notes": ["As cut, the slab has an electric field inside, from a polar cut or from charge that passes between its sides, and it wasn't relaxed. Another termination of this face needn't have one. Such a field tilts a slab's levels, and makes its energy depend on its thickness. So its figures are unreliable, and none is given as a value."], "on_the_method": {"known_error": "None applies, since it gives no value."}}, "run_times": {"this_property": ["The learned potential PET-OMat, first guess at the structure, which DFT may not use (44 atoms): 14 s on 4 vCPUs (Intel Xeon).", "The learned potential PET-OMat, screening and relaxations of candidate slabs, 6 runs: from 14 s (at most 128 atoms) to 19 min (at most 200 atoms, 10 faces) on 16 vCPUs (AMD EPYC), summing to 33 min.", "r²SCAN relaxation in a fixed cell, 4 runs (cell with vacuum, 6 steps): from 33 s (88 atoms, 6 k-points) to 2.4 min (264 atoms, 4 k-points) on 16 vCPUs, summing to 5.4 min.", "r²SCAN single point, 16 runs: from 22 s (88 atoms, 4 k-points, cell with vacuum) to 7.5 min (176 atoms, 40 k-points, cell with vacuum) on 16 vCPUs (AMD EPYC), summing to 26 min.", "r²SCAN single point, 4 runs (44 atoms): from 12 s (3×3×3 k-mesh) to 28 s (36 k-points) on 4 vCPUs (AMD EPYC), summing to 84 s.", "r²SCAN single point with band energies, 2 runs (cell with vacuum): 73 s (132 atoms, 9 k-points, bands at 20 k-points) and 4.0 min (264 atoms, 4 k-points, bands at 14 k-points) on 16 vCPUs (AMD EPYC).", "r²SCAN single point with band energies (44 atoms, 18 k-points, bands at 1 k-point): 12 s on 4 vCPUs (AMD EPYC).", "HSE06 single point with band energies (44 atoms, 18 k-points, bands at 3 k-points): 24 s on 16 vCPUs (AMD EPYC).", "HSE06 single point, 2 runs (cell with vacuum): 72 s (88 atoms, 4 k-points) and 2.8 min (176 atoms, 2 k-points) on 16 vCPUs (AMD EPYC).", "Together these used 20 vCPU-hours.", "These runs were for 6 cuts of its faces together."]}}